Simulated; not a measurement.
{"formula": "RhP3O9", "space_group": "Cc", "property": "relaxed structure and formation energy", "method": {"name": "r²SCAN", "program": "dft", "known_error": "On oxides and halides in our tests, it missed measured formation enthalpies by 0.07 eV per atom and volumes by 1% on average. Its competing phases and elements may have used any of our builds. Put on one zero, their energies agreed within 0.13 meV per atom in nine of ten, but about one magnetic run in fifty ended in another state."}, "notes": ["A learned potential took the relaxation's first steps, and DFT finished it. No distortion of lower symmetry was looked for, except any that an order of spins or orbitals brings, so the crystal may be unstable against one.", "The hull is built from a list of measured and predicted phases of these elements, in the same method. Most of those were relaxed by a learned potential and then loosely by DFT, which in a few left the potential's cell as it was.", "In our tests the cohesive energies of 22 transition metals missed by 0.4 eV per atom on average, and a compound carries its elements' errors in proportion.", "A label such as P1 counts that element's sites, in the structure's order.", "A crystal with this formula and space group has been made, but this one began from another, predicted structure, and needn't have the same arrangement of atoms.", "The formation energy is relative to fcc Rh, black P (measured enthalpies usually start from red P or else from white P, which lies higher) and O₂ molecules.", "In our tests on compounds of Rh, Ir, Pd, Pt or Au with oxygen or a halogen, the gap in r²SCAN was typically 30 to 50% narrower than HSE06's, which may itself be too wide."], "values": {"formation_energy_eV_per_atom": -1.99, "energy_above_hull_meV_per_atom": 18, "cohesive_energy_eV_per_atom": 5.16, "band_gap_eV": 2.41, "gap_is_direct": false, "least_direct_gap_eV": 2.44, "density_g_per_cm3": 3.56, "volume_Å3_per_atom": 12.19, "magnetic_order": "none", "dimensions_of_bonding": 3, "is_polar": true, "nearest_neighbours_Å": {"P–O": 1.49, "Rh–O": 2.0}, "neighbours": {"Rh": "6 O (2 at 2.00, 3 at 2.02 and 1 at 2.04 Å) [RhO₆ octahedron, angles 87 to 96°]", "P1, P2 and P3": "4 O at 1.49 to 1.59 Å", "O1, O2, O3, O7, O8 and O9": "1 P at 1.49 to 1.50 Å and 1 Rh at 2.00 to 2.04 Å (P–O–Rh 132 to 140°)", "O4, O5 and O6": "2 P at 1.58 to 1.59 Å (143 to 160° apart)"}, "lowest_mixture_of_other_formulas": [{"formula": "P2O5", "space_group": "Pnma", "share_of_atoms": 0.538, "formation_energy_eV_per_atom": -2.118, "structure_is_from": "the Materials Project"}, {"formula": "RhPO4", "space_group": "Imma", "share_of_atoms": 0.462, "formation_energy_eV_per_atom": -1.72, "structure_is_from": "the Materials Project"}], "energy_above_that_mixture_meV_per_atom": -55}, "structure": {"cell": {"a": 13.039, "b": 6.48, "c": 9.329, "beta": 126.49}, "sites": [["Rh", "4a", 0, 0.2409, 0], ["P", "4a", 0.1356, 0.1009, 0.8198], ["P", "4a", 0.2444, 0.45, 0.7397], ["P", "4a", 0.3629, 0.0876, 0.6782], ["O", "4a", 0.0228, 0.1119, 0.8239], ["O", "4a", 0.12, 0.0282, 0.1757], ["O", "4a", 0.1543, 0.4129, 0.0863], ["O", "4a", 0.1686, 0.3257, 0.7945], ["O", "4a", 0.2627, 0.0413, 0.0057], ["O", "4a", 0.2849, 0.2889, 0.6534], ["O", "4a", 0.3547, 0.4592, 0.4106], ["O", "4a", 0.391, 0.0232, 0.3381], ["O", "4a", 0.475, 0.1406, 0.6795]], "relaxed_in": "r²SCAN", "before_relaxation": {"source": "a calculated one from the Alexandria database", "space_group": "Cc", "cell": {"a": 13.25, "b": 6.546, "c": 9.481, "beta": 126.56}, "sites": [["Rh", "4a", 0, 0.2424, 0], ["P", "4a", 0.1362, 0.0999, 0.8211], ["P", "4a", 0.2453, 0.4489, 0.7414], ["P", "4a", 0.3628, 0.0887, 0.6776], ["O", "4a", 0.0246, 0.115, 0.8255], ["O", "4a", 0.1184, 0.0278, 0.176], ["O", "4a", 0.1532, 0.4177, 0.0876], ["O", "4a", 0.1733, 0.323, 0.8001], ["O", "4a", 0.2616, 0.0359, 0.0049], ["O", "4a", 0.2865, 0.2901, 0.6559], ["O", "4a", 0.3547, 0.4574, 0.4094], ["O", "4a", 0.3909, 0.0232, 0.3361], ["O", "4a", 0.4739, 0.14, 0.6783]]}}, "notes_on_the_results": {"notes": ["Through its 6 O, Rh shares corners with 6 P. Through its 4 O, each P shares corners with 2 Rh and 2 P (P–O–P 143 to 160°).", "The crystal lies 18 meV per atom above another structure of this formula, one built by analogy with a form of IrP₃O₉, in space group P-1. That structure has a formation energy of −2.007 eV per atom and 13.9 Å³ per atom, and is listed with 26 atoms in its primitive cell. On its own mesh of k-points, that structure's gap is 2.5 eV in r²SCAN.", "No moments survive from a start with parallel spins.", "The band gap is indirect, from the zone-boundary point k = (1, 0, 0) to Γ. The least direct gap lies at the zone-boundary point k = (1, 0, 0). Here k is in the reciprocal axes of the conventional cell."]}, "run_times": {"relaxation_and_ground_state": ["The learned potential PET-MAD, first guess at the structure, which DFT may not use (26 atoms): 26 s on 4 vCPUs (AMD EPYC).", "r²SCAN single point, 2 runs (26 atoms): 12 s (36 k-points, spin-polarised) and 20 s (144 k-points) on 16 vCPUs (AMD EPYC).", "r²SCAN relaxation (26 atoms, 36 k-points, 6 steps): 13 s on 16 vCPUs (AMD EPYC).", "r²SCAN single point with band energies, 2 runs (26 atoms, 36 k-points): 10 s (bands at 33 k-points) and 20 s (bands at 80 k-points) on 16 vCPUs (AMD EPYC).", "r²SCAN single point with band energies (26 atoms, 36 k-points, bands at 12 k-points): 21 s on 4 vCPUs (AMD EPYC).", "Together these used 23 vCPU-minutes."]}}